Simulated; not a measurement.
{"formula": "GaAl3P4", "space_group": "P-43m", "property": "a dopant's or impurity's charge states, levels and formation energy", "of": {"defect": "Hf on Al's site"}, "series": ["Guests on Al's site in GaAl3P4 (P-43m)", "Hf on Al's site in different crystals"], "results": {"r²SCAN": {"method": {"name": "r²SCAN supercell at one k-point, searched from several starting structures in PBEsol, corrected for its size, and set against HSE06's band edges, with the energies of the states that are stable or nearly so from a larger supercell of 96 atoms", "program": "VASP 6.6.1 for the supercells and the alignment of the band edges, and our DFT code for the host's permittivities, gap in HSE06 and competing phases, with our own scripts for the search, the relaxations and the size correction", "known_error": "As it's run here, against 33 measured levels of 4d and 5d metals on a site (21 in Si or Ge), this method was 0.18 eV off on average, or 14% of the gap (35% at worst), and mostly too high, where guessing mid-gap is 26% off. Any that it didn't find in the gap (5) count as at its edge. That passed our mark. As it's run here, 16 levels of single donors were 0.12 eV from measured ones on average, or 39% of their mean depth. It gave no value for 4 more, which may be the harder ones. The tests of the method as it's run here weren't blind: the calculation, and our rules for which values count, were refined after results on those cases had been seen, though nothing was fitted to them. With earlier builds and no larger supercell, a blind test missed our pass mark on 20 donors, whose depths were 0.15 eV from measured ones on average (75% of the mean depth). Formation energies were checked only for 8 interstitial 3d metals in Si, and were 0.43 eV (16%) from measured ones on average, and mostly too low.", "formation_energies": "They are VASP's, all raised by 0.02 eV, which is our DFT code's difference from it on single points at a charge of +1, each with its own elements. That is because VASP's PAW files here are lighter."}, "values": {"host_band_gap_in_HSE06_eV": 2.31, "stable_charges": [1, 0], "further_charges_may_be_stable": true, "transition_levels": [{"charges": "+1/0", "rests_on": "the carrier's orbital in the distorted cell without it, which avoids self-interaction", "above_valence_band_eV": 1.74, "below_conduction_band_eV": 0.57, "kind": "electron localised at the defect"}], "formation_energy_with_fermi_level_at_valence_band_top_eV": {"+1": 0.92, "0": 2.66, "-1": 5.44}, "formation_energy_with_fermi_level_in_mid_gap_eV": 2.07, "growth_for_these_energies": {"favours_the_defect": "most", "chemical_potentials_from_elements_at_0_K_eV": {"Hf": -1.82, "Al": -0.44}, "in_equilibrium_with": ["solid AlP from the Materials Project", "solid HfP from the Materials Project"]}, "unpaired_electrons": {"+1": 0, "0": 1}, "capture_of_a_carrier": {"charge_before": 0, "captures": "hole", "zero_phonon_line_eV": 1.74, "relaxation_energy_eV": 0.1, "mean_phonon_energy_meV": null, "huang_rhys_factor": null, "classical_barrier_to_nonradiative_capture_eV": null, "emission_peak_if_radiative_eV": 1.64, "emission_width_at_300_K_eV": 0.17}}, "bader_charges": {"method": "Bader's partition of r²SCAN's density in our DFT code, on VASP's structures and spins, in units of e. They are usually much smaller than formal charges.", "by_the_cell's_charge": {"+1": {"guest": 1.95, "atom_that_it_replaces": 2.21, "nearest_neighbours": [{"element": "P", "count": 4, "mean_charge": -1.7, "in_the_perfect_crystal": -1.89}]}}}, "second_code": {"method": "Our DFT code repeated the stable states in r²SCAN as single points on VASP's structures and spins, with its own PAW files and its own energies of the elements. It then searched each for a lower electronic state, with the spin free and the atoms held. The structures, the band edges, any change in a larger supercell and any hydrogen-like estimate are taken from the first calculation, so those aren't checked. For a localised carrier only the closed shell at its structure was repeated, since its energy is taken from that.", "levels_above_valence_band": {"(+1/0)": {"VASP_eV": 1.74, "dft_eV": 1.74, "difference_as_percent_of_the_gap": 0.0}}, "formation_energy_from_the_elements_in_mid_gap": {"VASP_eV": 0.68, "dft_eV": 0.69, "difference_as_percent": 2.5}, "search_by_charge": {"+1": "It found no state more than 0.05 eV lower."}}}, "HSE06": {"method": {"name": "HSE06 supercell at one k-point, with the atoms relaxed from where r²SCAN left them after a search in PBEsol, and corrected for its size, with r²SCAN's changes of energy in a larger supercell of 96 atoms", "program": "Our DFT code, after the semilocal runs in VASP 6.6.1, with our own scripts for the search, the relaxations and the size correction", "known_error": "As it's run here, against 33 measured levels of 4d and 5d metals on a site (21 in Si or Ge), this method was 0.12 eV off on average, or 10% of the gap (32% at worst), and mostly too high, where guessing mid-gap is 26% off. Any that it didn't find in the gap (6) count as at its edge. That passed our mark. As it's run here, 19 levels of single donors were 0.10 eV from measured ones on average, or 32% of their mean depth. It gave no value for 1 more, which may be the harder ones. The tests of the method as it's run here weren't blind: the calculation, and our rules for which values count, were refined after results on those cases had been seen, though nothing was fitted to them. With an earlier build of VASP, no larger supercell and the atoms held, a blind test missed our pass mark on 20 donors, whose depths were 0.13 eV from measured ones on average (59% of the mean depth)."}, "values": {"host_band_gap_eV": 2.31, "stable_charges": [1, 0], "further_charges_may_be_stable": true, "transition_levels": [{"charges": "+1/0", "above_valence_band_eV": 1.84, "below_conduction_band_eV": 0.47}], "capture_of_a_carrier": {"charge_before": 0, "captures": "hole", "zero_phonon_line_eV": 1.84, "relaxation_energy_eV": 0.11, "mean_phonon_energy_meV": null, "huang_rhys_factor": null, "classical_barrier_to_nonradiative_capture_eV": null, "emission_peak_if_radiative_eV": 1.73, "emission_width_at_300_K_eV": 0.18}}}, "DD-RSH-CAM": {"method": {"name": "DD-RSH-CAM supercell at one k-point, with the atoms relaxed from where r²SCAN left them after a search in PBEsol, and corrected for its size, with r²SCAN's changes of energy in a larger supercell of 96 atoms", "program": "Our DFT code, after the semilocal runs in VASP 6.6.1, with our own scripts for the search, the relaxations and the size correction", "known_error": "As it's run here, against 31 measured levels of 4d and 5d metals on a site (21 in Si or Ge), this method was 0.17 eV off on average, or 13% of the gap (32% at worst), and mostly too high, where guessing mid-gap is 25% off. Any that it didn't find in the gap (6) count as at its edge. That passed our mark. It gave no value for 2 more. As it's run here, 20 levels of single donors were 0.15 eV from measured ones on average, or 50% of their mean depth, and mostly too deep. The tests of the method as it's run here weren't blind: the calculation, and our rules for which values count, were refined after results on those cases had been seen, though nothing was fitted to them. With an earlier build of VASP, no larger supercell and the atoms held, a blind test missed our pass mark on 17 donors, whose depths were 0.19 eV from measured ones on average (79% of the mean depth)."}, "values": {"host_band_gap_eV": 2.46, "stable_charges": [1, 0], "further_charges_may_be_stable": true, "transition_levels": [{"charges": "+1/0", "above_valence_band_eV": 1.95, "below_conduction_band_eV": 0.51}], "capture_of_a_carrier": {"charge_before": 0, "captures": "hole", "zero_phonon_line_eV": 1.95, "relaxation_energy_eV": 0.11, "mean_phonon_energy_meV": null, "huang_rhys_factor": null, "classical_barrier_to_nonradiative_capture_eV": null, "emission_peak_if_radiative_eV": 1.84, "emission_width_at_300_K_eV": 0.18}}}}, "agreement": "The functionals r²SCAN, HSE06 and DD-RSH-CAM agree that this defect can turn positive (a donor level), and that it is stable at a charge of +1 and 0. A level counts here however deep it is, and needn't dope the crystal. Further charges may be stable in each. The one level that can be compared is (+1/0): r²SCAN, HSE06 and DD-RSH-CAM put it 75%, 80% and 79% of the way up their gaps, and differ by 5% of the gap. These results aren't independent: the hybrids start from r²SCAN's structures and spins, or from each other's, and try no other charge, and r²SCAN takes HSE06's band edges.", "formation_energy_from_the_elements_in_mid_gap": {"about": "The guest comes from its element at 0 K, and any atom that it replaces returns to its own, so no compound limits their chemical potentials. The Fermi level is in the middle of HSE06's gap, and each method has its own lowest charge there. The elements have r²SCAN's structures and magnetic orders in each method, but for weak moments and moves worth under 0.05 eV, and any change that r²SCAN found in a larger supercell is added in each. Unless it's noted otherwise, the r²SCAN and rev-vdW-DF2 values are VASP's, shifted by our DFT code's difference from it on single points in r²SCAN. The HSE06 value comes from the same code and supercells as its levels, with no dispersion forces. The rev-vdW-DF2 value comes from single points in VASP on r²SCAN's structures and spins, at each charge within 0.5 eV of the lowest in r²SCAN. HSE06's and rev-vdW-DF2's formation energies haven't been checked against measurements. HSE06's value rests on elemental Hf, and a hybrid is poorly suited to a metal with partly filled d bands.", "r²SCAN": {"program": "VASP, shifted towards our DFT code", "charge": 1, "energy_eV": 0.69}, "HSE06": {"program": "our DFT code", "charge": 1, "energy_eV": 0.8, "by_charge_with_fermi_level_at_valence_band_top_eV": {"+1": -0.36, "0": 1.49}}, "rev-vdW-DF2": {"program": "VASP, shifted towards our DFT code", "charge": 1, "energy_eV": 0.98}, "agreement": {"on_the_sign": "they agree", "spread_eV": 0.29, "spread_as_percent_of_the_mean_size": 35}}, "explaining_quantities": {"about": "These are for the first supercell, and the charges that came out stable, except those whose energy is only an estimate. Each functional relaxes from the last one's structure, and stops once it's predicted to gain under 8 meV more (16 in r²SCAN, after its first step), so distances may be a few hundredths of an Å off its own minimum, or still the last one's. One k-point can split bonds that should be equal, by as much as 6% for a soft centre in a narrow gap, and so a splitting of that size doesn't show a real distortion. A guest's move off its site may be false too. Orbitals are Kohn–Sham ones at the supercell's one k-point, which misses the band edges, and count from that functional's own valence-band top with no correction for the cell's charge, so they aren't transition levels. The nearest atoms needn't all be bonded.", "host_band_edges_on_r²SCAN's_structure_with_the_mean_potentials_aligned": {"r²SCAN": {"valence_band_top_eV": 0.0, "conduction_band_bottom_eV": 1.94}, "HSE06": {"valence_band_top_eV": -0.29, "conduction_band_bottom_eV": 2.02}}, "host_static_permittivity_in_r²SCAN_principal_values": [10.0, 10.0, 10.0], "r²SCAN": {"moments_and_shares": "within VASP's atomic spheres", "nearest_atoms_of_the_replaced_atom_Å": {"P": [2.37, 2.37, 2.37, 2.37]}, "by_charge": {"+1": {"no_atom_moved_in_this_functional": true, "nearest_atoms_Å": {"P": [2.48, 2.49, 2.49, 2.49]}, "guest_off_its_site_Å": 0.02, "largest_move_of_a_host_atom_Å": 0.13, "the_cell's_moment_μB": 0, "highest_filled_orbital": {"eV": -0.61, "percent_on_the_guest": 4}, "lowest_empty_orbital": {"eV": 1.78, "percent_on_the_guest": 64}}, "0": {"nearest_atoms_Å": {"P": [2.49, 2.5, 2.5, 2.5]}, "guest_off_its_site_Å": 0.01, "largest_move_of_a_host_atom_Å": 0.14, "percent_of_the_trapped_carrier_on_the_guest": 67}}}, "HSE06": {"moments_and_shares": "Hirshfeld's and Voronoi's, in our DFT code", "nearest_atoms_of_the_replaced_atom_Å": {"P": [2.37, 2.37, 2.37, 2.37]}, "by_charge": {"+1": {"nearest_atoms_Å": {"P": [2.51, 2.51, 2.51, 2.51]}, "guest_off_its_site_Å": 0.01, "largest_move_of_a_host_atom_Å": 0.14, "the_cell's_moment_μB": 0, "highest_filled_orbital": {"eV": -0.64, "percent_on_the_guest": 2}, "lowest_empty_orbital": {"eV": 2.27, "percent_on_the_guest": 36}}, "0": {"nearest_atoms_Å": {"P": [2.52, 2.52, 2.52, 2.52]}, "guest_off_its_site_Å": 0.01, "largest_move_of_a_host_atom_Å": 0.16, "the_cell's_moment_μB": 1, "moment_on_the_guest_μB": 0.54, "highest_filled_orbital": {"eV": 1.78, "percent_on_the_guest": 46}, "lowest_empty_orbital": {"eV": 2.61, "percent_on_the_guest": 14}}}}, "DD-RSH-CAM": {"moments_and_shares": "Hirshfeld's and Voronoi's, in our DFT code", "nearest_atoms_of_the_replaced_atom_Å": {"P": [2.37, 2.37, 2.37, 2.37]}, "by_charge": {"+1": {"nearest_atoms_Å": {"P": [2.51, 2.51, 2.52, 2.52]}, "guest_off_its_site_Å": 0.02, "largest_move_of_a_host_atom_Å": 0.16, "the_cell's_moment_μB": 0, "highest_filled_orbital": {"eV": -0.64, "percent_on_the_guest": 2}, "lowest_empty_orbital": {"eV": 2.48, "percent_on_the_guest": 35}}, "0": {"nearest_atoms_Å": {"P": [2.51, 2.51, 2.51, 2.51]}, "guest_off_its_site_Å": 0.01, "largest_move_of_a_host_atom_Å": 0.15, "the_cell's_moment_μB": 1, "moment_on_the_guest_μB": 0.53, "highest_filled_orbital": {"eV": 1.79, "percent_on_the_guest": 45}, "lowest_empty_orbital": {"eV": 2.78, "percent_on_the_guest": 13}}}}}, "structure": {"host": {"relaxed_in": "r²SCAN", "relaxed_by": "our DFT code", "cell": {"a": 5.473}, "sites": [["Ga", "1a", 0, 0, 0], ["Al", "3c", 0, 0.5, 0.5], ["P", "4e", 0.2502, 0.2502, 0.2502]], "starting_structure": "an ordered model of a disordered alloy, made by putting other elements into a structure from the Materials Project or the Crystallography Open Database and relaxing it with the learned potential PET-OMat"}, "defect_in_r²SCAN": {"supercell_vectors_Å": [[-5.473, -5.473, 5.473], [-5.473, 5.473, 5.473], [-5.473, 0.0, -10.945]], "the_16_nearest_atoms_from_the_guest_by_charge_Å": {"+1": [["P", 1.44, 1.43, 1.44], ["P", -1.43, 1.43, -1.45], ["P", -1.42, -1.46, 1.43], ["P", 1.42, -1.45, -1.44], ["Al", -2.76, 0.0, 2.75], ["Al", -2.77, 2.75, 0.0], ["Al", 2.76, 0.0, -2.77], ["Al", 2.78, 2.76, -0.02], ["Al", 2.77, -0.03, 2.76], ["Ga", -0.02, 2.77, 2.78], ["Al", -2.76, -2.78, -0.03], ["Al", -2.77, -0.04, -2.78], ["Al", 2.77, -2.78, 0.02], ["Ga", 0.03, 2.77, -2.79], ["Ga", 0.04, -2.8, 2.77], ["Ga", -0.04, -2.79, -2.79]], "0": [["P", 1.41, -1.47, -1.44], ["P", 1.42, 1.45, 1.45], ["P", -1.43, 1.45, -1.45], ["P", -1.42, -1.47, 1.44], ["Al", 2.74, -0.01, -2.74], ["Al", -2.75, -0.01, 2.74], ["Al", 2.75, -0.01, 2.76], ["Al", -2.75, -0.01, -2.76], ["Al", 2.75, 2.77, 0.0], ["Al", -2.76, 2.76, -0.01], ["Al", 2.75, -2.78, 0.01], ["Al", -2.76, -2.78, -0.01], ["Ga", -0.01, 2.78, 2.78], ["Ga", 0.0, 2.78, -2.78], ["Ga", 0.0, -2.8, 2.78], ["Ga", 0.0, -2.8, -2.78]]}}}, "notes": {"on all the methods": ["Charges from +1 to −3 were calculated, in a supercell of 48 atoms whose images lie 9.5 Å apart. There, at one mean-value k-point, away from Γ, VASP relaxed 30 defect structures with PBEsol, and then, with r²SCAN, the best at each charge that the defect held. A relaxation stops, often at its first step in the second functional, once it is predicted to gain under 4 meV more in the first or 8 meV in the second (16 after its first step), and that gain is counted. One that runs out of steps may have up to 50 meV left. The size correction (after Kumagai and Oba) uses a static permittivity of 10.0. Of the structures in PBEsol, 12 began from random distortions, at charges of +1, 0 and −1. Where PBEsol left other forms near the best there, the lowest few were relaxed in r²SCAN too. That stage found no clearly lower state that is counted.", "Only the nearest neighbours are listed, so longer bonds may be left out.", "Every value leaves out spin–orbit coupling, which in r²SCAN narrows the host's gap by 0.02 eV (1%). It is strong in the 5d shell of Hf, so any level or spin that involves that shell is less sure.", "The host was relaxed with its symmetry kept. On a coarser k-mesh that both codes took, VASP's gap with the supercell's PAW files differs from our DFT code's in HSE06 by +0.003 eV (+0.1%), and in DD-RSH-CAM by +0.009 eV (+0.4%).", "DD-RSH-CAM's share of exact exchange comes from the electronic permittivity in r²SCAN, and wasn't made self-consistent. Fitted to the screening in the random-phase approximation on r²SCAN's bands, its inverse range is 1.24 Å⁻¹.", "The search can still miss a lower structure. In 91 settled defects of a random sample, twelve further random starting structures at each charge that they held lowered the least energy at some Fermi level by over 0.1 eV in 11, in r²SCAN's first supercell. The median of those falls was 0.4 eV (17% of the gap), and the largest 1.9 eV. Counting unstable charges too, 27 of 424 states fell by over 0.1 eV. This record's values include no such further random structures.", "To scale any error here, 0.1 eV is 4.3% of this crystal's gap in HSE06. The tests and other runs of ours that the methods' notes cite mostly used earlier builds of the programs."], "on r²SCAN": ["Aligned by the mean electrostatic potential, HSE06's valence-band top lies 0.29 eV below r²SCAN's, and its conduction-band bottom 0.08 eV above r²SCAN's, whose gap is 1.94 eV with the supercell's settings. Unless it is said below, a deep level stays put while those edges move, so its depth changes by that edge's shift.", "With r²SCAN, VASP also relaxed the states that are stable or nearly so in a larger supercell, of 96 atoms whose images lie 13.4 Å apart, and corrected them likewise. That changed their energies by −0.01 eV at +1, −0.04 eV at 0 and −0.04 eV at 0 with the electron trapped. The results include those changes, while the structures and the relaxation that follows a capture are the first cell's. Any other charge takes the change of the nearest one that was repeated without a trapped carrier. Counting from the valence-band top, the first cell alone gave (+1/0) at 1.77 eV.", "At the level (+1/0) the electron is localised on a single Hf (one with 4 P neighbours). Its energy is taken from the orbital that it fills, in the distorted cell with that orbital empty, since r²SCAN would spread it out, and moves with the conduction-band bottom from r²SCAN to HSE06. It isn't known whether the defect can turn negative, since no starting structure put a second electron into the first one's distortion.", "At a charge of +1, it has 4 P at 2.49 Å, where Al had 4 P at 2.37 Å. At a charge of 0 the defect has the localised electron. 67% of its orbital is on one Hf. The Hf's 4 bonds to P, of 2.49 Å, lengthen by 0.01 Å.", "These energies put the crystal 3 meV per atom above its competing phases of other formulas, which is within the functional's error, so it is taken as level with them, which narrows the chemical potentials' range or fixes them.", "At a charge of 0 the defect can capture a hole from the valence-band top, which frees 1.74 eV. The atoms then move, by 0.8 amu^½ Å in mass-weighted distance, and give 0.10 eV to phonons, so the emission peaks at 1.64 eV. Of that relaxation, 0.05 eV is the correction for the cell's size, mostly for the ions' polarisation beyond it. The motion and its forces are only those within the cell. They relax too little within the cell for the phonons' energy to be told from noise, but by a classical estimate the band is 0.17 eV wide at half its height at 300 K. As it came, that energy is 39 meV, for a Huang–Rhys factor of 2.5, which is only for information. The two states' parabolas cross 6.8 eV up, which is the classical barrier to capture without light. Any error in HSE06's gap passes into these energies. This isn't the light of a transition within Hf's own d or f shells, which wasn't calculated. With so little relaxation the barrier can't be told from noise either. In our tests of an earlier version of this method in GaN, emission peaks were 0.15 to 0.9 eV too low, or 4 to 26% of its gap.", "Where Hf has a partly filled d or f shell, its levels are less sure, since r²SCAN misplaces such a shell.", "With the Fermi level at the valence-band top, the formation energy is 8.42 eV at a charge of −2 and 11.59 eV at −3. By these runs those charges are never stable, and in a larger cell the defect may not keep them.", "At a charge of −1, where it isn't stable, the last carriers may be the band's own, which only so small a cell holds near the defect.", "The chemical potentials rest on energies at 0 K in r²SCAN, by our DFT code, of the elements, the host and any competing phases, each relaxed within its symmetry and searched for lower magnetic states in small cells. Those phases were picked from lists of known and predicted crystals by earlier calculations and learned potentials' estimates, so one may have been missed. Unmeasured cells that seem to be only the host with a little of the guest weren't counted.", "The formation energy depends only on the difference between the two chemical potentials, and other pairs may give the same."], "on HSE06": ["Our DFT code then relaxed the perfect cell and seven of the defect's structures in HSE06, on the same lattice. The perfect cell's atoms hardly moved. The valence-band top and the gap of 2.31 eV are HSE06's by our DFT code for the crystal's own cell, whose atoms were relaxed likewise, but on a k-mesh and with its symmetry kept. That hardly changed the gap.", "At each structure's end our DFT code searched for a lower electronic state, with the net spin free. The atoms were held in that search, so it can miss a state that is lower only once they have moved. For the states that count it found none more than 0.03 eV lower.", "With r²SCAN, VASP also relaxed the states that are stable or nearly so in a larger supercell, of 96 atoms whose images lie 13.4 Å apart, and corrected them likewise. That changed their energies by −0.01 eV at +1 and −0.04 eV at 0. HSE06 wasn't run in that cell, and its energies at those charges are given the same changes. Any other charge takes the change of the nearest one that was repeated without a trapped carrier. Where its own electron is spread and not trapped, that state takes the change of the one without it.", "As the Fermi level rises through the gap, the defect's charge goes from +1 to 0. (+1/0) lies 1.84 eV above the valence-band top and 0.47 eV below the conduction-band bottom. No negative state was found to be stable in the gap (but no starting structure put a second electron into the first one's distortion).", "Counting from the valence-band top, the study from r²SCAN's energies, in the same gap, has (+1/0) at 1.74 eV. That study's energy at a charge of 0 isn't plain r²SCAN's, whose self-interaction tends to spread a carrier. The trapped electron's energy is taken from its orbital, as calculated in the same structure without that carrier.", "At a charge of +1, it has 4 P at 2.51 Å, where Al had 4 P at 2.37 Å. At a charge of 0, with one unpaired electron and 54% of the atoms' spin on one Hf, it has 4 P at 2.52 Å, where Al had 4 P at 2.37 Å.", "The defect's own relaxation in HSE06 gained 0.00 eV at +1, 0.01 eV at 0, 0.00 eV at −1, 0.00 eV at −2 and 0.01 eV at −3. With self-interaction taken out, the study in r²SCAN traps an electron 0.57 eV from the conduction-band bottom, at a charge of 0. Methods can differ by half an eV or more on such a carrier, even on one structure.", "At a charge of 0 the defect can capture a hole from the valence-band top, which frees 1.84 eV. The atoms then move, by 0.9 amu^½ Å in mass-weighted distance, and give 0.11 eV to phonons, so the emission peaks at 1.73 eV. Of that relaxation, 0.06 eV is the correction for the cell's size, mostly for the ions' polarisation beyond it. The motion and its forces are only those within the cell. They relax too little within the cell for the phonons' energy to be told from noise, but by a classical estimate the band is 0.18 eV wide at half its height at 300 K. As it came, that energy is 42 meV, for a Huang–Rhys factor of 2.7, which is only for information. The two states' parabolas cross 6.6 eV up, which is the classical barrier to capture without light. Any error in HSE06's gap passes into these energies. This isn't the light of a transition within Hf's own d or f shells, which wasn't calculated. With so little relaxation the barrier can't be told from noise either. This hybrid's light, as it's calculated here, wasn't checked against measurement.", "Where Hf has a partly filled d or f shell, its levels are less sure, since its starting structures and spins come from semilocal functionals, and a hybrid too can misplace such a shell."], "on DD-RSH-CAM": ["Our DFT code then relaxed the perfect cell and seven of the defect's structures in DD-RSH-CAM, on the same lattice. The perfect cell's atoms moved by up to 0.01 Å, which gained 0.01 eV, and the defect's structures were given the same moves beforehand. The valence-band top and the gap of 2.46 eV are DD-RSH-CAM's by our DFT code for the crystal's own cell, whose atoms were relaxed likewise, but on a k-mesh and with its symmetry kept. That widened the gap by 0.01 eV. DD-RSH-CAM's share of exact exchange falls from 100% at short range to 13% at long range, which is the inverse of the crystal's electronic permittivity, and is half way between at 0.4 Å.", "At each structure's end our DFT code searched for a lower electronic state, with the net spin free. The atoms were held in that search, so it can miss a state that is lower only once they have moved. For the states that count it found none more than 0.03 eV lower.", "With r²SCAN, VASP also relaxed the states that are stable or nearly so in a larger supercell, of 96 atoms whose images lie 13.4 Å apart, and corrected them likewise. That changed their energies by −0.01 eV at +1 and −0.04 eV at 0. DD-RSH-CAM wasn't run in that cell, and its energies at those charges are given the same changes. Any other charge takes the change of the nearest one that was repeated without a trapped carrier. Where its own electron is spread and not trapped, that state takes the change of the one without it.", "As the Fermi level rises through the gap, the defect's charge goes from +1 to 0. (+1/0) lies 1.95 eV above the valence-band top and 0.51 eV below the conduction-band bottom. No negative state was found to be stable in the gap (but no starting structure put a second electron into the first one's distortion).", "Counting from the valence-band top, the study from r²SCAN's energies, in HSE06's gap of 2.3 eV, has (+1/0) at 1.74 eV. That puts (+1/0) 0.57 eV below HSE06's conduction-band bottom. That study's energy at a charge of 0 isn't plain r²SCAN's, whose self-interaction tends to spread a carrier. The trapped electron's energy is taken from its orbital, as calculated in the same structure without that carrier.", "At a charge of +1, it has 4 P at 2.52 Å, where Al had 4 P at 2.37 Å. At a charge of 0, with one unpaired electron and 53% of the atoms' spin on one Hf, it has 4 P at 2.51 Å, where Al had 4 P at 2.37 Å.", "The defect's own relaxation in DD-RSH-CAM gained 0.01 eV at +1, 0.02 eV at 0, 0.01 eV at −1, 0.01 eV at −2 and 0.02 eV at −3. With self-interaction taken out, the study in r²SCAN traps an electron 0.57 eV from the conduction-band bottom, at a charge of 0. Methods can differ by half an eV or more on such a carrier, even on one structure.", "At a charge of 0 the defect can capture a hole from the valence-band top, which frees 1.95 eV. The atoms then move, by 0.9 amu^½ Å in mass-weighted distance, and give 0.11 eV to phonons, so the emission peaks at 1.84 eV. Of that relaxation, 0.05 eV is the correction for the cell's size, mostly for the ions' polarisation beyond it. The motion and its forces are only those within the cell. They relax too little within the cell for the phonons' energy to be told from noise, but by a classical estimate the band is 0.18 eV wide at half its height at 300 K. As it came, that energy is 40 meV, for a Huang–Rhys factor of 2.7, which is only for information. The two states' parabolas cross 7.7 eV up, which is the classical barrier to capture without light. Any error in DD-RSH-CAM's gap passes into these energies. This isn't the light of a transition within Hf's own d or f shells, which wasn't calculated. With so little relaxation the barrier can't be told from noise either. This hybrid's light, as it's calculated here, wasn't checked against measurement.", "Where Hf has a partly filled d or f shell, its levels are less sure, since its starting structures and spins come from semilocal functionals, and a hybrid too can misplace such a shell."]}, "run_times": ["HSE06 single point, with a search for lower states, in our DFT code, 2 runs (48 atoms): 46 to 61 s each on 8 vCPUs (AMD EPYC).", "HSE06 relaxation, with a search for lower states, in our DFT code, 8 runs (48 atoms): 26 to 546 s each on 8 vCPUs (AMD EPYC, Intel Xeon).", "HSE06 band edges of the host in our DFT code (8 atoms): 6 s on 16 vCPUs (AMD EPYC).", "HSE06 relaxation of the host's own cell in our DFT code (8 atoms): 13 s on 8 vCPUs (AMD EPYC).", "HSE06 band edges of the host in our DFT code (8 atoms): 11 s on 8 vCPUs (AMD EPYC).", "DD-RSH-CAM single point, with a search for lower states, in our DFT code, 2 runs (48 atoms): 37 to 70 s each on 8 vCPUs (AMD EPYC).", "DD-RSH-CAM relaxation, with a search for lower states, in our DFT code, 8 runs (48 atoms): 40 to 733 s each on 8 vCPUs (AMD EPYC, Intel Xeon).", "DD-RSH-CAM band edges of the host in our DFT code (8 atoms): 5 s on 16 vCPUs (AMD EPYC).", "DD-RSH-CAM relaxation of the host's own cell in our DFT code (8 atoms): 17 s on 8 vCPUs (AMD EPYC).", "DD-RSH-CAM band edges of the host in our DFT code (8 atoms): 25 s on 8 vCPUs (Intel Xeon).", "HSE06 single point of a reference in our DFT code, 2 runs (1 to 2 atoms): 11 to 21 s each on 8 vCPUs (AMD EPYC).", "r²SCAN single point, with a search for lower states, in our DFT code, 3 runs (48 atoms): 25 to 31 s each on 8 vCPUs (AMD EPYC).", "r²SCAN single point of a reference in our DFT code, 2 runs (1 to 2 atoms): 5 to 7 s each on 8 vCPUs (AMD EPYC, Intel Xeon)."]}